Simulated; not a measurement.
{"formula": "Pb2UO5", "space_group": "C2/c", "property": "relaxed structure and formation energy", "method": {"name": "r²SCAN", "program": "dft", "known_error": "On compounds of Pa to Cm in our tests, with or without rVV10, it missed over 50 measured formation enthalpies by 0.07 to 0.08 eV per atom and 147 volumes by 2.2% on average. Its competing phases and elements may have used any of our builds. Put on one zero, their energies agreed within 0.13 meV per atom in nine of ten, but about one magnetic run in fifty ended in another state."}, "notes": ["DFT took every step of the relaxation. No distortion of lower symmetry was looked for, except any that an order of spins or orbitals brings, so the crystal may be unstable against one.", "The values with spin–orbit coupling rest on a further run, with no atom moved. All the others leave it out. With Pa to Cm we haven't tested the coupling's effect on the formation energy against measurement, and it can differ much between functionals and between programs.", "The hull is built from a list of measured and predicted phases of these elements, in the same method. Most of those were relaxed by a learned potential and then loosely by DFT, which in a few left the potential's cell as it was.", "In our tests the cohesive energies of Th to Cm missed by up to 1 eV per atom.", "Without spin–orbit coupling, which lowers free atoms of Tl, Pb, Bi and Po, the cohesive energy is too high.", "A label such as O1 counts that element's sites, in the structure's order.", "The formation energy is relative to fcc Pb, α-U and O₂ molecules.", "Uranium has no stable isotope, so this crystal is radioactive.", "Where empty 5f levels set the gap, that in r²SCAN can be far narrower than a hybrid functional's, and we haven't tested it against measurement.", "With spin–orbit coupling a gap in r²SCAN is usually too narrow, so it needn't be nearer the real one than the gap without."], "caution": "Some of these results are doubtful; see the notes after them.", "values": {"formation_energy_eV_per_atom": -2.309, "energy_above_hull_meV_per_atom": 17, "cohesive_energy_eV_per_atom": 5.47, "band_gap_eV": 1.84, "gap_is_direct": false, "least_direct_gap_eV": 1.86, "density_g_per_cm3": 9.09, "volume_Å3_per_atom": 16.72, "magnetic_order": "none", "formation_energy_with_spin_orbit_eV_per_atom": -2.26, "band_gap_with_spin_orbit_eV": 1.62, "least_direct_gap_with_spin_orbit_eV": 1.66, "dimensions_of_bonding": 3, "is_polar": false, "nearest_neighbours_Å": {"U–O": 2.03, "Pb–O": 2.38}, "neighbours": {"Pb": "6 O at 2.38 to 2.82 Å [1 more O at 3.14 Å]", "U": "6 O (2 at 2.03, 2 at 2.10 and 2 at 2.14 Å) [UO₆ octahedron, angles 84 to 96°]", "O1": "2 U at 2.14 Å (161° apart)", "O2": "1 U at 2.03 Å and 3 Pb (1 at 2.45, 1 at 2.64 and 1 at 2.72 Å)", "O3": "1 U at 2.10 Å and 3 Pb (1 at 2.38, 1 at 2.47 and 1 at 2.82 Å)"}, "shortest_distances_of_other_pairs_Å": {"Pb–U": 3.51, "Pb–Pb": 3.7}, "lowest_mixture_of_other_formulas": [{"formula": "Pb3UO6", "space_group": "Pnma", "share_of_atoms": 0.625, "formation_energy_eV_per_atom": -2.119, "structure_is_from": "the Materials Project"}, {"formula": "PbUO4", "space_group": "Pbcm", "share_of_atoms": 0.375, "formation_energy_eV_per_atom": -2.671, "structure_is_from": "the Materials Project"}], "energy_above_that_mixture_meV_per_atom": 17, "lower_form_from_a_second_start": {"space_group": "C2/c", "cell": {"a": 12.56, "b": 5.79, "c": 8.125, "beta": 112.12}, "sites": [["Pb", "8f", 0.1779, 0.5005, 0.3623], ["U", "4a", 0, 0, 0], ["O", "4e", 0, 0.1274, 0.25], ["O", "8f", 0.1461, 0.2046, 0.035], ["O", "8f", 0.1085, 0.2539, 0.6243]]}}, "structure": {"cell": {"a": 11.594, "b": 5.912, "c": 8.445, "beta": 112.44}, "sites": [["Pb", "8f", 0.1727, 0.4909, 0.3303], ["U", "4a", 0, 0, 0], ["O", "4e", 0, 0.0611, 0.25], ["O", "8f", 0.1403, 0.2279, 0.0526], ["O", "8f", 0.1448, 0.2375, 0.5968]], "relaxed_in": "r²SCAN", "before_relaxation": {"source": "a calculated one from the Alexandria database", "space_group": "C2/c", "cell": {"a": 12.872, "b": 5.955, "c": 8.335, "beta": 116.94}, "sites": [["Pb", "8f", 0.157, 0.4817, 0.289], ["U", "4a", 0, 0, 0], ["O", "4e", 0, 0.1142, 0.25], ["O", "8f", 0.089, 0.2774, 0.0069], ["O", "8f", 0.1602, 0.1775, 0.6444]]}}, "notes_on_the_results": {"notes": ["The crystal's relaxation moved far from the starting structure.", "Through its 6 O, Pb shares edges with 6 Pb and 1 U, and corners with 4 U. Through its 6 O, U shares edges with 2 Pb, and corners with 8 Pb and 2 U (U–O–U 161°).", "Started from a learned potential's guess instead, DFT relaxes the crystal into another form, with space group C2/c and 17.11 Å³ per atom, which is 5 meV per atom lower.", "Neighbours in that form: Pb has 7 O (3 at 2.29 to 2.36 and 4 at 2.95 to 3.06 Å) [PbO₃ trigonal pyramid]. U has 6 O (2 at 2.00, 2 at 2.11 and 2 at 2.16 Å) [UO₆ octahedron]. O1 has 2 U at 2.16 Å (140° apart) and 2 Pb at 2.99 Å. O2 has 1 U at 2.11 Å and 2 Pb at 2.34 and 2.36 Å. O3 has 1 U at 2.00 Å and 3 Pb (1 at 2.29, 1 at 2.95 and 1 at 3.03 Å). The shortest Pb–Pb distance is 3.69 Å and Pb–U 3.77 Å.", "The other values and the later notes are of the crystal, and not of that form.", "Another structure of this formula, one from Alexandria in space group C2/c too but with its atoms arranged differently, lies 7 meV per atom above the crystal.", "No moments survive from a start with parallel spins.", "The band gap is indirect, from a point near k = (0.2, 0, 0.4) to a point near k = (0.59, 0, 0.04). At their nearest, the two edges' k-points lie 0.29 Å⁻¹ apart. The least direct gap lies at a point near k = (0.25, 0.03, 0.33). Here k is in the reciprocal axes of the conventional cell."]}, "run_times": {"relaxation_and_ground_state": ["The learned potential PET-OMat, first guess at the structure, which DFT may not use (16 atoms): 11 s on 4 vCPUs (AMD EPYC).", "r²SCAN single point, 5 runs (16 atoms): from 11 s (36 k-points, spin-polarised) to 24 s (189 k-points) on 4 vCPUs, summing to 84 s.", "r²SCAN relaxation, 4 runs (16 atoms): from 20 s (45 k-points, 2 steps) to 2.9 min (36 k-points, 20 steps) on 4 vCPUs, summing to 6.2 min.", "r²SCAN single point with band energies, 2 runs (16 atoms, 45 k-points): 16 s (bands at 27 k-points) and 52 s (bands at 88 k-points) on 4 vCPUs (Intel Xeon).", "r²SCAN+SOC single point with band energies, 2 runs (16 atoms, 30 k-points): 9 s (bands at 14 k-points) and 10 s (with a search for the band edges over many further k-points) on 16 vCPUs (AMD EPYC).", "Together these used 41 vCPU-minutes."]}}